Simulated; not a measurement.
{"formula": "K3LiAuO4", "space_group": "C2/c", "property": "plasma frequency and Fermi velocity", "method": {"name": "r²SCAN", "program": "The DFT code and BoltzTraP2 26.3.1", "known_error": "In our tests on 28 metals, its plasma frequencies missed the measured ones by 13% in the median and were mostly too high, most of all in the magnets Fe and FeSn, at 1.7 and 2.6 times the measured."}, "notes": ["BoltzTraP2 interpolated the bands from 4481 irreducible k-points. The sums over the Fermi surface are at 300 K, without spin–orbit coupling. The plasma frequency is Drude's, unscreened. All electrons are taken to have one mean free path λ, which isn't calculated. Correlations that make electrons heavier are left out.", "These are the figures of the magnetic order that is given, and can change much with that order.", "The remaining notes are on the crystal's structure and ground state.", "Without a U, r²SCAN can turn an insulating oxide or halide with moments into a metal.", "r²SCAN can give a metal moments that are too large, or that the real one lacks, and can choose the wrong order."], "structure": {"cell": {"a": 10.827, "b": 9.52, "c": 5.887, "beta": 104.56}, "sites": [["K", "4e", 0, 0.0954, 0.25], ["K", "8f", 0.1527, 0.4089, 0.4792], ["Li", "4e", 0, 0.7719, 0.25], ["Au", "4c", 0.25, 0.25, 0], ["O", "8f", 0.0845, 0.3241, 0.0305], ["O", "8f", 0.1553, 0.1352, 0.73]], "relaxed_in": "r²SCAN", "starting_structure": "a calculated one from the Open Quantum Materials Database"}, "values": {"plasma_frequency_eV": 0.62, "rms_fermi_velocity_1e5_m_per_s": 0.53, "resistivity_times_mean_free_path_1e-16_ohm_m2": 73.7, "lowest_plasma_frequency_eV": 0.42, "highest_plasma_frequency_eV": 0.89, "resistivity_times_mean_free_path_along_best_axis_1e-16_ohm_m2": 39.4, "resistivity_times_mean_free_path_along_worst_axis_1e-16_ohm_m2": 138, "spin_polarisation_of_current_percent": -100}, "ground_state": {"method": "r²SCAN", "program": "dft", "energy_above_hull_meV_per_atom": 21, "magnetic_order": "ferromagnetic"}, "notes_on_the_results": {"notes": ["The plasma frequency is 0.89 eV at 12° from the normal to the bc plane, 0.45 at 12° from c and 0.42 along b, with a root mean square of 0.62.", "The resistivity times λ is 39.4 × 10⁻¹⁶ Ω m² at 12° from the normal to the bc plane, 123 at 12° from c and 138 along b, with a harmonic mean of 73.7.", "The mean plasma frequency is 0.00 eV for the majority spin and 0.62 eV for the minority spin, which add in squares. In these sums the two spins have 0.00 and 0.85 states per eV and atom. With one relaxation time, the current's spin polarisation is 100%, in favour of the minority spin."]}, "run_times": {"this_property": ["r²SCAN single point with band energies, 16 runs (18 atoms, 360 k-points, spin-polarised): from 41 s (bands at 320 k-points) to 3.2 min (bands at 747 k-points) on 16 vCPUs, summing to 22 min.", "BoltzTraP2, band interpolation and Boltzmann transport, 4 runs (18 atoms, 8 bands): from 2 s (89 irreducible k-points) to 11 s (1,582 irreducible k-points) on 4 vCPUs (AMD EPYC), summing to 18 s.", "BoltzTraP2, band interpolation and Boltzmann transport (18 atoms, 8 bands, 4,481 irreducible k-points): 49 s on 32 vCPUs (Intel Xeon).", "Together these used 6.2 vCPU-hours."]}}